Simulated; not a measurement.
{"formula": "C4H10CoKN2O7", "space_group": "P2/c", "property": "one free layer's structure and bands, and the energy to peel it off the crystal", "method": {"name": "r²SCAN+U+rVV10 (U = 2.3 eV on Co), with HSE06 for the gap that is marked so", "program": "dft", "known_error": "Layers with moments or a Hubbard U are all but untested against measurement, and in our tests of r²SCAN+rVV10 on others its exfoliation energies lay within the wide scatter of measurements for three crystals and 35% under the one measurement for a fourth, the gaps of 11 monolayers were on average a fifth narrower than tunnelling spectra give on a substrate (which itself narrows them), and the ionisation energies of three dichalcogenides were within 0.15 eV of the usual values on a substrate, so that with the narrow gaps their affinities came out 0.4 to 0.6 eV too large, while wide-gap BN's ionisation energy was 1.5 eV too small. Those tests were all without HSE06."}, "notes": ["The layers touch through hydrogen atoms and may be held by hydrogen bonds, which hold none of the crystals in our tests.", "The layer's gap and levels depend on the Hubbard U, and on the program: in our tests on three such layers, two programs' gaps differed by 0.03 to 0.5 eV.", "The layer's values leave out spin–orbit coupling.", "The shortest contact between the crystal's layers is O–H.", "The layer was relaxed with about 14 Å of vacuum between its images, keeping its symmetry, and wasn't tested for distortions or unstable vibrations. Its cell is converged to about 0.3% by its stress, with any steps made between relaxations in fixed cells.", "The space group and the ground state are the bulk crystal's, as are the sizes of the errors in the later notes, though their warnings about the method hold for the layer too.", "The remaining notes are on the crystal's structure and ground state.", "In a compound of low-spin Fe, Co or Ni without moments, the gap in r²SCAN+U+rVV10 can be too wide as well as too narrow."], "caution": "Some of these results are doubtful; see the notes after them.", "structure": {"free_layer": {"layer_group_in_its_standard_setting": "p112/a", "cell": {"a": 8.054, "b": 8.305, "gamma": 108.01}, "columns": ["element", "x", "y", "height_Å"], "atoms": [["K", 0.25, 0.25, -1.186], ["K", 0.75, 0.75, 1.186], ["Co", 0.25, 0.75, -0.088], ["Co", 0.75, 0.25, 0.088], ["C", 0.6829, 0.1629, -2.602], ["C", 0.8171, 0.3371, -2.602], ["C", 0.079, 0.8791, -1.282], ["C", 0.421, 0.6209, -1.282], ["C", 0.579, 0.3791, 1.282], ["C", 0.921, 0.1209, 1.282], ["C", 0.1829, 0.6629, 2.602], ["C", 0.3171, 0.8371, 2.602], ["O", 0.25, 0.25, -3.828], ["O", 0.5112, 0.5474, -1.881], ["O", 0.9888, 0.9526, -1.881], ["O", 0.2487, 0.9169, -1.405], ["O", 0.2513, 0.5831, -1.405], ["O", 0.0184, 0.757, -0.395], ["O", 0.4816, 0.743, -0.395], ["O", 0.5184, 0.257, 0.395], ["O", 0.9816, 0.243, 0.395], ["O", 0.7487, 0.4169, 1.405], ["O", 0.7513, 0.0831, 1.405], ["O", 0.0112, 0.0474, 1.881], ["O", 0.4888, 0.4526, 1.881], ["O", 0.75, 0.75, 3.828], ["N", 0.704, 0.0811, -1.329], ["N", 0.796, 0.4189, -1.329], ["N", 0.204, 0.5811, 1.329], ["N", 0.296, 0.9189, 1.329], ["H", 0.1936, 0.156, -4.397], ["H", 0.3064, 0.344, -4.397], ["H", 0.6994, 0.0875, -3.458], ["H", 0.8006, 0.4125, -3.458], ["H", 0.551, 0.173, -2.638], ["H", 0.949, 0.327, -2.638], ["H", 0.6938, 0.4682, -1.417], ["H", 0.8062, 0.0318, -1.417], ["H", 0.5966, 0.9803, -1.12], ["H", 0.9034, 0.5197, -1.12], ["H", 0.0966, 0.4803, 1.12], ["H", 0.4034, 0.0197, 1.12], ["H", 0.1938, 0.9682, 1.417], ["H", 0.3062, 0.5318, 1.417], ["H", 0.051, 0.673, 2.638], ["H", 0.449, 0.827, 2.638], ["H", 0.1994, 0.5875, 3.458], ["H", 0.3006, 0.9125, 3.458], ["H", 0.6936, 0.656, 4.397], ["H", 0.8064, 0.844, 4.397]], "relaxed_in": "r²SCAN+U+rVV10 (U = 2.3 eV on Co)"}, "bulk_crystal": {"cell": {"a": 8.133, "b": 7.329, "c": 9.657, "beta": 124.13}, "sites": [["K", "2e", 0, 0.1784, 0.25], ["Co", "2f", 0.5, 0.0081, 0.25], ["C", "4g", 0.2052, 0.1524, 0.6248], ["C", "4g", 0.4809, 0.3757, 0.1638], ["O", "2e", 0, 0.5296, 0.25], ["O", "4g", 0.0426, 0.2332, 0.5528], ["O", "4g", 0.2666, 0.0348, 0.7472], ["O", "4g", 0.3328, 0.1707, 0.5844], ["N", "4g", 0.3814, 0.2005, 0.0835], ["H", "4g", 0.0157, 0.3893, 0.6782], ["H", "4g", 0.2326, 0.2085, 0.035], ["H", "4g", 0.3915, 0.1696, -0.0146], ["H", "4g", 0.3905, 0.4925, 0.0898], ["H", "4g", 0.3786, 0.3809, 0.3266]], "relaxed_in": "r²SCAN+U+rVV10 (U = 2.3 eV on Co)", "starting_structure": "a measured one from the Crystallography Open Database"}}, "values": {"exfoliation_energy_meV_per_Å2": 31.0, "exfoliation_energy_meV_per_atom": 40, "layer_band_gap_eV": 3.88, "layer_gap_is_direct": true, "layer_valence_top_at": "Γ", "layer_conduction_bottom_at": "Γ", "layer_band_gap_hse06_eV": 5.22, "layer_ionisation_energy_eV": 5.21, "layer_electron_affinity_eV": 1.33, "layer_magnetic_order": "none", "layer_thickness_between_outermost_nuclei_Å": 8.79, "layer_strain_when_freed_percent": {"least": -1.8, "greatest": -0.3}, "layer_spacing_in_the_crystal_Å": 7.33, "shortest_contact_between_layers_Å": 1.77}, "ground_state": {"method": "r²SCAN+U+rVV10", "program": "dft", "energy_above_hull_meV_per_atom": 80, "magnetic_order": "none"}, "notes_on_the_results": {"notes": ["Where the edges lie is less sure than the gap, since other valleys may come close.", "In HSE06, by the DFT code, at the same positions and without spin–orbit coupling, the layer's gap is 5.22 eV, direct or nearly so. If this gap lies between the filled and the empty d levels of Co, HSE06 may overstate it, since in pyrite it sets such levels over 1 eV farther apart than GW does (Zhang and Jiang, 2021, Front. Chem. 9, 747972). The crystal's gap in HSE06 is 5.22 eV.", "The lowest empty level lies so near the vacuum's that it may be a diffuse state, which spreads out from the layer's faces. Its depth, and so the gap and the affinity, can depend much on the functional.", "The remaining notes are on the crystal's structure and ground state.", "The lowest calculated mixture of competing phases rests on the fitted energy of Co, with which that metal's compounds are usually off by 0.1 eV for each of its atoms, and seldom by over 0.3. Alloys and other metal-rich compounds of Co are left out in r²SCAN+U+rVV10, and one of them might lower the mixture."]}, "run_times": {"this_property": ["r²SCAN+U+rVV10 single point, 2 runs (50 atoms, 36 k-points): 27 to 56 s each on 4 vCPUs (Intel Xeon).", "r²SCAN+U+rVV10 single point, 7 runs (50 atoms): from 10 s to 24 s (both of those: 36 k-points) on 16 vCPUs, summing to 1.7 min.", "r²SCAN+U+rVV10 relaxation in a fixed cell, 6 runs (50 atoms): from 12 s (9 k-points, cell with vacuum, 5 steps) to 39 s (9 k-points, cell with vacuum, 8 steps) on 16 vCPUs, summing to 2.4 min.", "r²SCAN+U+rVV10 single point with band energies, 2 runs (50 atoms, 9 k-points, cell with vacuum): 29 s (bands at 10 k-points) and 78 s (bands at 54 k-points) on 16 vCPUs (Intel Xeon).", "HSE06 single point with band energies (50 atoms, 4 k-points, bands at 1 k-point, cell with vacuum): 19 s on 32 vCPUs (AMD EPYC).", "HSE06 single point with band energies (50 atoms, 18 k-points, bands at 1 k-point): 23 s on 16 vCPUs (Intel Xeon).", "Together these used 1.9 vCPU-hours."]}}